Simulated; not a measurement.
{"formula": "RuBe2", "space_group": "P6_3/mmc", "property": "magnetic moments under pressure", "method": {"name": "r²SCAN, from cells of slightly less and more volume with the shape and atoms relaxed, at 0 K", "program": "dft", "known_error": "In our tests of r²SCAN on three strongly magnetic metals, the net moment's fall with pressure was within 12% of the measured one in two of them, but three times too small in YFe₂, and in 29 crystals whose d ln m/d ln V was 1 or more, another meta-GGA found no magnetic order in half, and typically differed by a factor of two in the rest."}, "notes": ["The remaining notes are on the crystal's structure and ground state.", "A real form can lie above another if it is made at high pressure or temperature. DFT can also misrank two forms, as r²SCAN puts rutile above anatase, and hcp Co above bcc."], "caution": "The crystal's structure or ground state is in some doubt; see the notes after the results.", "values": {"log_moment_slope_with_log_volume": 18.1, "hydrostatic_bulk_modulus_GPa": 208}, "structure": {"cell": {"a": 4.322, "c": 7.016}, "sites": [["Ru", "4f", "1/3", "2/3", 0.0617], ["Be", "2a", 0, 0, 0], ["Be", "6h", 0.8308, 0.6616, 0.25]], "relaxed_in": "r²SCAN", "starting_structure": "a calculated one from the Materials Project"}, "ground_state": {"method": "r²SCAN", "program": "dft", "energy_above_hull_meV_per_atom": 91, "magnetic_order": "ferromagnetic", "kind_of_order_is_decided_in_this_method": false}, "notes_on_the_results": {"notes": ["With 2% less and more volume (steps of 0.02 in ln V), and the shape and atoms relaxed, in the same magnetic order, the pressure changes by +4.38 and −3.94 GPa, which is a bulk modulus of 208 GPa. Each 1% of volume changes a by 0.33% and c by 0.34%.", "The integral of the spin density's size, which is 0.13 μB per atom, changes by −34.42% when squeezed and by +38.15% when stretched, so d ln m/d ln V is 18.14. The net moment changes by −0.109 and +0.121 μB per formula unit.", "The remaining notes are on the crystal's structure and ground state.", "The crystal lies 91 meV per atom above another structure of this formula, one from our own calculations in space group P-62m.", "The magnetic order is undecided, since the lowest states are too close to rank with confidence. DFT often gives a metal weak moments that the real one lacks, so this one's may not be real.", "The ground state leaves out spin–orbit coupling, which is strong on Ru, and can change or remove the moments, and with them the order and any gap."]}, "run_times": {"this_property": ["r²SCAN relaxation in a fixed cell, 6 runs (12 atoms, 1,008 k-points, spin-polarised): from 15 s (3 steps) to 31 s (4 steps) on 16 vCPUs (AMD EPYC), summing to 1.9 min."]}}